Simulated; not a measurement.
{"formula": "Na3B20", "space_group": "Cmmm", "property": "relaxed structure and formation energy", "method": {"name": "r²SCAN", "program": "dft", "known_error": "On alloys and other crystals with few anions or none in our tests, it missed measured formation enthalpies by 0.05 eV per atom and volumes by 1.5% on average. Its competing phases and elements may have used one too. Put on one zero, their energies agreed within 0.13 meV per atom in nine of ten, but about one magnetic run in fifty ended in another state."}, "notes": ["A learned potential took the relaxation's first steps, and DFT finished it. No distortion of lower symmetry was looked for, except any that an order of spins or orbitals brings, so the crystal may be unstable against one.", "The hull is built from a list of measured and predicted phases of these elements, in the same method. Most of those were relaxed by a learned potential and then loosely by DFT, which in a few left the potential's cell as it was.", "The states at the Fermi level are averaged over about 0.1 eV.", "A label such as Na1 counts that element's sites, in the structure's order.", "The formation energy is relative to bcc Na and α-rhombohedral B.", "Our list of phases has no other structure of this formula, so none was compared."], "values": {"formation_energy_eV_per_atom": -0.097, "energy_above_hull_meV_per_atom": 0, "cohesive_energy_eV_per_atom": 5.62, "band_gap_eV": 0.0, "states_at_fermi_level_per_eV_per_atom": 0.08, "unenhanced_sommerfeld_coefficient_mJ_per_K2_per_mol_of_atoms": 0.2, "density_g_per_cm3": 2.17, "volume_Å3_per_atom": 9.48, "magnetic_order": "none", "dimensions_of_bonding": 3, "is_polar": false, "nearest_neighbours_Å": {"B–B": 1.64, "Na–B": 2.67}, "neighbours": {"Na1": "24 B at 2.96 to 3.35 Å", "Na2": "20 B at 2.67 to 3.05 Å [2 more B at 3.63 Å]", "B1": "6 B (2 at 1.64, 2 at 1.72 and 2 at 1.94 Å) and 2 Na at 2.88 Å", "B2, B4 and B5": "5 B at 1.66 to 1.84 Å and 4 Na at 2.67 to 3.10 Å", "B3": "6 B at 1.72 to 1.94 Å and 3 Na (2 at 3.05 and 1 at 3.35 Å)", "B6": "6 B at 1.64 to 1.85 Å and 2 Na at 2.85 Å"}, "shortest_distances_of_other_pairs_Å": {"Na–Na": 3.81}, "lowest_mixture_of_other_formulas": [{"formula": "NaB15", "space_group": "I2_12_12_1", "share_of_atoms": 0.638, "formation_energy_eV_per_atom": -0.078, "structure_is_from": "OQMD"}, {"formula": "NaB3", "space_group": "P4/mbm", "share_of_atoms": 0.362, "formation_energy_eV_per_atom": -0.109, "structure_is_by_analogy": true}], "energy_above_that_mixture_meV_per_atom": -8}, "measured": ["Measured at an unlisted temperature: a = 5.701 Å, b = 18.694 Å and c = 4.151 Å (Albert and Hofmann, Zeitschrift für anorganische und allgemeine Chemie 625, 709, 1999; COD 1510861). The relaxed volume is 1.4% smaller. In the measured cell, the relaxed fractional coordinates put every atom within 0.03 Å of its measured place.", "Measured: volume 9.62 Å³/atom (diffraction)."], "structure": {"cell": {"a": 5.677, "b": 18.62, "c": 4.128}, "sites": [["Na", "2a", 0, 0, 0], ["Na", "4i", 0, 0.3637, 0], ["B", "4j", 0, 0.2559, 0.5], ["B", "4l", 0, 0.5, 0.2011], ["B", "8n", 0, 0.1741, 0.208], ["B", "8q", 0.15, 0.1153, 0.5], ["B", "8q", 0.1557, 0.453, 0.5], ["B", "8q", 0.2289, 0.2024, 0.5]], "relaxed_in": "r²SCAN", "before_relaxation": {"source": "a measured one from the Crystallography Open Database", "space_group": "Cmmm", "cell": {"a": 5.701, "b": 18.694, "c": 4.151}, "sites": [["Na", "2a", 0, 0, 0], ["Na", "4i", 0, 0.3635, 0], ["B", "4j", 0, 0.2557, 0.5], ["B", "4l", 0, 0.5, 0.2028], ["B", "8n", 0, 0.1734, 0.2079], ["B", "8q", 0.1507, 0.1152, 0.5], ["B", "8q", 0.1564, 0.4528, 0.5], ["B", "8q", 0.2245, 0.2018, 0.5]]}}, "notes_on_the_results": {"notes": ["The relaxed crystal is itself among the listed phases, one from the Materials Project, and the Materials Project or the COD lists a sample in its space group.", "No moments survive from a start with parallel spins."]}, "run_times": {"relaxation_and_ground_state": ["r²SCAN single point, 2 runs (23 atoms): 9 s (144 k-points, light settings) and 11 s (48 k-points, spin-polarised) on 4 vCPUs (AMD EPYC).", "r²SCAN single point (23 atoms, 144 k-points, spin-polarised, light settings): 6 s on 16 vCPUs (AMD EPYC).", "r²SCAN relaxation, 2 runs (23 atoms): 11 s (192 k-points, 8 steps) and 11 s (432 k-points, 5 steps) on 16 vCPUs (AMD EPYC).", "r²SCAN single point with band energies (23 atoms, 240 k-points, bands at 182 k-points): 10 s on 16 vCPUs (AMD EPYC).", "Together these used 11 vCPU-minutes."]}}